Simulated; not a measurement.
{"formula": "CdBeTe2", "space_group": "I-42d", "property": "point defect", "of": {"defect": "Al on Be's site"}, "method": {"name": "DD-RSH-CAM supercell at one k-point, with the atoms held where r²SCAN+rVV10 left them after a search in PBEsol, and corrected for its size", "program": "VASP 6.6.1, with our DFT code for the band gap and the permittivities, and pydefect 0.10.1 for the correction", "known_error": "Seventeen donors' levels were 0.19 eV from measured ones on average, but the six deeper than 0.1 eV were 0.4 off and the worst 1.7."}, "notes": ["Charges from +1 to −1 were calculated, in a supercell of 48 atoms whose images lie 11.4 Å apart. There, at one mean-value k-point, away from Γ, VASP relaxed twelve defect structures with PBEsol, and then, with r²SCAN+rVV10, the best at each charge that the defect held. A relaxation stops, often at its first step in the second functional, once it is predicted to gain under 4 meV more in the first or 8 meV in the second, and that gain is counted. One that runs out of steps may have up to 50 meV left. The size correction (after Kumagai and Oba) uses a static permittivity of 9.6 to 10.0 by axis.", "VASP then ran DD-RSH-CAM on four of the defect's structures and on the perfect cell, with the atoms held. Those are the states that were stable in r²SCAN or might become so, and the hybrid hasn't tested any other charge. The valence-band top is the perfect cell's highest level, moved by r²SCAN's step from its k-point to the true top, and the gap of 3.0 eV is DD-RSH-CAM's by our DFT code. These values leave out spin–orbit coupling, which narrows the ground state's gap by 0.26 eV. DD-RSH-CAM's share of exact exchange falls from 100% at short range to 14% at long range, which is the inverse of the crystal's electronic permittivity, and is half way between at 0.4 Å.", "Only the nearest neighbours are listed, so longer bonds may be left out.", "The remaining notes are on the crystal's structure and ground state.", "The gap in r²SCAN+rVV10 is typically 20 to 30% too narrow, by our tests.", "With spin–orbit coupling a gap in r²SCAN+rVV10 is usually too narrow, so it needn't be nearer the real one than the gap without."], "structure": {"cell": {"a": 6.141, "c": 11.774}, "sites": [["Cd", "4a", 0, 0, 0], ["Be", "4b", 0, 0, 0.5], ["Te", "8d", 0.3002, 0.25, 0.125]], "relaxed_in": "r²SCAN+rVV10", "starting_structure": "a calculated one from the Alexandria database"}, "values": {"host_band_gap_eV": 3.01, "stable_charges": [1, -1], "transition_levels": [{"charges": "+1/-1", "above_valence_band_eV": 2.45, "below_conduction_band_eV": 0.56}]}, "ground_state": {"method": "r²SCAN+rVV10", "program": "our DFT code", "energy_above_hull_meV_per_atom": 18, "magnetic_order": "none"}, "notes_on_the_results": {"notes": ["As the Fermi level rises through the gap, the defect's charge goes from +1 to −1. (+1/−1) lies 2.45 eV above the valence-band top and 0.56 eV below the conduction-band bottom. It takes more than one electron at once (negative U), and there the charge 0 lies 0.43 eV higher.", "Counting from the valence-band top, the study from r²SCAN+rVV10's energies, in HSE06's gap of 2.7 eV, has (+1/−1) at 2.25 eV. That puts (+1/−1) 0.48 eV below HSE06's conduction-band bottom.", "At a charge of +1, it has 4 Te at 2.62 Å, where Be had 4 Te at 2.46 Å. At a charge of −1, it has 3 Te at 2.67 to 2.73 Å and 2 Cd at 2.85 Å, where Be had 4 Te at 2.46 Å (of which 1 Te is now 4.10 Å away), and lies 1.8 Å off the site."]}, "run_times": {"this_property": ["Our DFT code, r²SCAN DFPT permittivity and Born charges with their ground state (8 atoms, 75 k-points, further k-points of its own for the field's response): 21 s on 16 vCPUs (AMD EPYC).", "Our DFT code, RPA@r²SCAN dielectric matrix at one q-point with its ground state (8 atoms, 4 k-points, 926 empty bands, 150 eV screening cutoff): 20 s on 16 vCPUs (AMD EPYC).", "Our DFT code, DD-RSH-CAM single point (8 atoms, 75 k-points): 44 s on 16 vCPUs (AMD EPYC).", "Our DFT code, DD-RSH-CAM's screened stand-in single point with band energies (8 atoms, 75 k-points, bands at 3 k-points): 1.7 min on 16 vCPUs (AMD EPYC).", "Our DFT code, r²SCAN single point, 2 runs (8 atoms): 7 s (75 k-points) and 13 s (200 k-points) on 4 vCPUs (AMD EPYC).", "Our DFT code, r²SCAN single point with band energies, 3 runs (8 atoms, 75 k-points): from 10 s (bands at 9 k-points) to 19 s (bands at 49 k-points) on 4 vCPUs (AMD EPYC), summing to 39 s.", "Our DFT code, HSE06 single point with band energies (8 atoms, 75 k-points, bands at 3 k-points): 84 s on 16 vCPUs (AMD EPYC).", "Our DFT code, r²SCAN single point with band energies (8 atoms, 5×5×5 k-mesh, bands at 4 k-points): 8 s on 4 vCPUs (AMD EPYC).", "Our DFT code, r²SCAN DFPT Γ-point phonons, permittivity and Born charges with their ground state (8 atoms, 75 k-points, further k-points of its own for the field's response): 38 s on 16 vCPUs (AMD EPYC).", "pydefect, finite-size charge corrections, 19 runs: 2 to 3 s each on 4 vCPUs (Intel Xeon), summing to 40 s.", "Its runs, timed or not, include those on the perfect crystal, and the semilocal search for the defect's structures."]}}